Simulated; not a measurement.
{"formula": "LaAgP2Se6", "space_group": "P-31c", "property": "relaxed structure and formation energy", "method": {"name": "r²SCAN+rVV10", "program": "dft", "known_error": "On layered crystals in our tests, it missed measured formation enthalpies by 0.08 eV per atom and volumes by 1.9% on average. Its competing phases and elements may have used any of our builds. Put on one zero, their energies agreed within 0.13 meV per atom in nine of ten, but about one magnetic run in fifty ended in another state."}, "notes": ["The hull is built from a list of measured and predicted phases of these elements, in the same method. Most of those were relaxed by a learned potential and then loosely by DFT, which in a few left the potential's cell as it was.", "In our tests the cohesive energies of 22 transition metals missed by 0.4 eV per atom on average, and a compound carries its elements' errors in proportion.", "Through its 6 Se, Ag shares edges with 3 La, and corners with 6 P. Through its 6 Se, La shares edges with 3 Ag, and corners with 6 P. Through its 3 Se, P shares corners with 3 Ag and 3 La.", "Our list of phases has no other structure of this formula, so none was compared.", "r²SCAN+rVV10 puts Cu's and Ag's filled d levels too high, so such a compound's gap is typically 0.6 to 1.1 eV too narrow, and can close."], "structure": {"cell": {"a": 6.751, "c": 13.72}, "sites": [["Ag", "2c", "1/3", "2/3", 0.25], ["La", "2a", 0, 0, 0.25], ["P", "4f", "1/3", "2/3", 0.6668], ["Se", "12i", 0.0162, 0.3668, 0.618]], "relaxed_in": "r²SCAN+rVV10", "before_relaxation": {"source": "a guess, made by putting other elements into another crystal's structure, and relaxing or resizing it with learned potentials", "space_group": "P-31c", "cell": {"a": 6.818, "c": 15.378}, "sites": [["Ag", "2c", "1/3", "2/3", 0.25], ["La", "2a", 0, 0, 0.25], ["P", "4f", "1/3", "2/3", 0.6759], ["Se", "12i", 0.0174, 0.3712, 0.6332]]}}, "values": {"formation_energy_eV_per_atom": -0.662, "energy_above_hull_meV_per_atom": 53, "cohesive_energy_eV_per_atom": 3.73, "band_gap_eV": 1.7, "gap_is_direct": false, "least_direct_gap_eV": 1.81, "density_g_per_cm3": 4.8, "volume_Å3_per_atom": 27.08, "magnetic_order": "none", "dimensions_of_bonding": 2, "is_polar": false, "nearest_neighbours_Å": {"P–Se": 2.19, "Ag–Se": 2.89, "La–Se": 3.03}, "neighbours": {"Ag": "6 Se at 2.89 Å [AgSe₆ octahedron, angles 85 to 101°]", "La": "6 Se at 3.03 Å [LaSe₆ octahedron, angles 88 to 95°]", "P": "3 Se at 2.19 Å and 1 P at 2.28 Å", "Se": "1 P at 2.19 Å, 1 Ag at 2.89 Å and 1 La at 3.03 Å"}, "shortest_distances_of_other_pairs_Å": {"Ag–La": 3.9}, "lowest_mixture_of_other_formulas": [{"formula": "LaPSe4", "space_group": "I4_1/acd", "share_of_atoms": 0.6, "formation_energy_eV_per_atom": -1.098, "structure_is_by_analogy": true}, {"formula": "Ag2PSe3", "space_group": "P2_12_12_1", "share_of_atoms": 0.3, "formation_energy_eV_per_atom": -0.162, "structure_is_from": "the Materials Project"}, {"formula": "PSe", "space_group": "P2_1/c", "share_of_atoms": 0.1, "formation_energy_eV_per_atom": -0.082, "structure_is_from": "the Materials Project"}], "energy_above_that_mixture_meV_per_atom": 53}, "notes_on_the_results": {"notes": ["DFT reaches this structure both by itself and after a learned potential has taken the relaxation's first steps. No distortion of lower symmetry was looked for, except any that an order of spins or orbitals brings, so the crystal may be unstable against one.", "The strongest bonds, judged by their lengths, form layers, and the shortest contact between those is Se–Se at 3.76 Å.", "The formation energy is relative to fcc Ag, double hcp La, black P (measured enthalpies usually start from red P or else from white P, which lies higher) and trigonal Se.", "No moments survive from a start with parallel spins.", "The band gap is indirect, from a point near k = (0.18, 0.18, 0.16) to a point near k = (0.67, −0.33, 0.16). The least direct gap lies at a point near k = (0.67, −0.33, 0.41). Here k is in the reciprocal axes of the conventional cell."]}, "run_times": {"relaxation_and_ground_state": ["The learned potential PET-MAD, first guess at the structure, which DFT may not use (20 atoms): 13 s on 4 vCPUs (AMD EPYC).", "r²SCAN+rVV10 single point, 2 runs (20 atoms, 32 k-points, spin-polarised): 10 to 12 s each on 16 vCPUs (AMD EPYC).", "r²SCAN+rVV10 relaxation, 3 runs (20 atoms): from 10 s (32 k-points, 7 steps) to 12 s (75 k-points, 2 steps) on 16 vCPUs (AMD EPYC), summing to 34 s.", "r²SCAN+rVV10 relaxation (20 atoms, 12 k-points, 2 steps): 14 s on 4 vCPUs (AMD EPYC).", "r²SCAN+rVV10 single point with band energies, 3 runs (20 atoms, 32 k-points): from 13 s (bands at 19 k-points) to 18 s (bands at 30 k-points) on 16 vCPUs (AMD EPYC), summing to 45 s.", "Together these used 29 vCPU-minutes."]}}